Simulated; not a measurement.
{"formula": "Rb2CuTaSe4", "space_group": "Fddd", "property": "point defect", "of": {"defect": "Se vacancy"}, "method": {"name": "DD-RSH-CAM supercell at one k-point, with the atoms held where r²SCAN+rVV10 left them after a search in PBEsol, and corrected for its size", "program": "VASP 6.6.1, with our DFT code for the band gap and the permittivities, and pydefect 0.10.1 for the correction", "known_error": "Seven anion vacancies' levels were 0.2 eV from measured ones on average."}, "notes": ["Charges from +2 to 0 were calculated, in a supercell of 48 atoms whose images lie 11.0 Å apart. There, at one mean-value k-point, away from Γ, VASP relaxed six defect structures with PBEsol, and then, with r²SCAN+rVV10, the best at each charge that the defect held. A relaxation stops, often at its first step in the second functional, once it is predicted to gain under 4 meV more in the first or 8 meV in the second, and that gain is counted. One that runs out of steps may have up to 50 meV left. The size correction (after Kumagai and Oba) uses a static permittivity of 6.3 to 7.5 by axis.", "The remaining notes are on the crystal's structure and ground state.", "r²SCAN+rVV10 puts Cu's and Ag's filled d levels too high, so such a compound's gap is typically 0.6 to 1.1 eV too narrow, and can close."], "caution": "Some of these results are doubtful; see the notes after them.", "values": {"host_band_gap_eV": 3.83, "stable_charges": [1, 0], "further_charges_may_be_stable": true, "transition_levels": [{"charges": "+1/0", "above_valence_band_eV": 1.75, "below_conduction_band_eV": 2.08}]}, "structure": {"origin_choice": 2, "cell": {"a": 5.737, "b": 13.816, "c": 24.436}, "sites": [["Rb", "16g", 0.125, 0.125, 0.4457], ["Cu", "8a", 0.125, 0.125, 0.125], ["Ta", "8b", 0.125, 0.125, 0.625], ["Se", "32h", 0.1198, 0.2747, 0.9314]], "relaxed_in": "r²SCAN+rVV10", "starting_structure": "a measured one from the Crystallography Open Database"}, "ground_state": {"method": "r²SCAN+rVV10", "program": "our DFT code", "energy_above_hull_meV_per_atom": 0, "magnetic_order": "none"}, "notes_on_the_results": {"notes": ["VASP then ran DD-RSH-CAM on three of the defect's structures and on the perfect cell, with the atoms held. Those are the states that were stable in r²SCAN or might become so, and the hybrid hasn't tested any other charge. The valence-band top is the perfect cell's highest level, moved by r²SCAN's step from its k-point to the true top, and the gap of 3.8 eV is DD-RSH-CAM's by our DFT code. These values leave out spin–orbit coupling, which narrows the ground state's gap by 0.04 eV. DD-RSH-CAM's share of exact exchange falls from 100% at short range to 22% at long range, which is the inverse of the crystal's electronic permittivity, and is half way between at 0.4 Å. Where a band edge is made of d levels whose shell isn't full, DD-RSH-CAM's gap can be far too wide: by 1 to 3 eV in the monoxides from MnO to NiO (Liu et al., 2020, J. Phys.: Condens. Matter 32, 015502). In our tests it is 0.7 eV too wide in TiO₂, whose shell is empty, and in LiCoO₂, whose cobalt has no moment, it is 6.5 eV where HSE06 gives 4.2. In our tests DD-RSH-CAM gives Cu₂O its measured gap, but makes those of CuCl, CuBr and CuI 0.5 to 0.8 eV too wide.", "As the Fermi level rises through the gap, the defect's charge goes from +1 to 0. (+1/0) lies 1.75 eV above the valence-band top and 2.08 eV below the conduction-band bottom. No negative state was found to be stable in the gap.", "Counting from the valence-band top, the study from r²SCAN+rVV10's energies, in HSE06's gap of 2.9 eV, has (+1/0) at 0.97 eV. That puts (+1/0) 1.94 eV below HSE06's conduction-band bottom.", "At a charge of +1, with one unpaired electron and 80% of the atoms' spin on one Ta, its nearest Ta (at first 2.41 Å away) moves about 0.1 Å outwards, and its nearest Cu (at first 2.44 Å away) moves about 0.3 Å outwards. At a charge of 0, its nearest Ta (at first 2.41 Å away) moves about 0.2 Å outwards, and its nearest Cu (at first 2.44 Å away) moves about 0.4 Å inwards.", "At a charge of 0, DD-RSH-CAM leaves a force of 1.1 eV/Å, net of any in the perfect cell, on an atom, so that state might gain up to some tenths of an eV by relaxing.", "No run was made at a negative charge, since the search stops where PBEsol shows no level of the defect's own for more electrons, so such a state isn't ruled out."]}, "run_times": {"this_property": ["Our DFT code, r²SCAN DFPT permittivity and Born charges with their ground state (16 atoms, 40 k-points, further k-points of its own for the field's response): 22 s on 16 vCPUs (AMD EPYC).", "Our DFT code, RPA@r²SCAN dielectric matrix at one q-point with its ground state (16 atoms, 3 k-points, 2,020 empty bands, 150 eV screening cutoff): 2.9 min on 16 vCPUs (Intel Xeon).", "Our DFT code, DD-RSH-CAM single point (16 atoms, 24 k-points): 7.7 min on 16 vCPUs (Intel Xeon).", "Our DFT code, DD-RSH-CAM's screened stand-in single point with band energies (16 atoms, 24 k-points, bands at 4 k-points): 7.6 min on 16 vCPUs (Intel Xeon).", "Our DFT code, r²SCAN single point, 2 runs (16 atoms): 17 s (20 k-points) and 29 s (80 k-points) on 4 vCPUs (AMD EPYC).", "Our DFT code, r²SCAN single point with band energies, 2 runs (16 atoms, 20 k-points): 12 s (bands at 27 k-points) and 17 s (bands at 64 k-points) on 16 vCPUs (AMD EPYC).", "Our DFT code, HSE06 single point with band energies (16 atoms, 24 k-points, bands at 4 k-points): 3.4 min on 16 vCPUs (Intel Xeon).", "Our DFT code, r²SCAN single point with band energies (16 atoms, 75 k-points, bands at 4 k-points): 32 s on 4 vCPUs (Intel Xeon).", "Our DFT code, r²SCAN DFPT Γ-point phonons, permittivity and Born charges with their ground state (16 atoms, 40 k-points, further k-points of its own for the field's response): 76 s on 16 vCPUs (Intel Xeon).", "pydefect, finite-size charge corrections, 8 runs: 3 s each on 4 vCPUs (AMD EPYC), summing to 24 s.", "Its runs, timed or not, include those on the perfect crystal, and the semilocal search for the defect's structures."]}}